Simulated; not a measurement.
{"formula": "WMo6Cr", "space_group": "P4/mmm", "property": "electric field gradients and quadrupole couplings", "method": {"name": "r²SCAN", "program": "dft", "known_error": "In our tests on 74 crystals, none a known magnet or with a U, 83 quadrupole couplings lay typically 10% from the measured ones, but small ones can be far off, and in four salts with nearly degenerate d orbitals Fe's Mössbauer splittings were mostly 1.6 to 3 times too large."}, "notes": ["The gradients are for atoms at rest. Vzz is the tensor's principal value of largest size. A coupling is the size of eQVzz/h, for the isotope's tabulated quadrupole moment Q (Stone, IAEA, INDC(NDS)-0833, 2021). A site's number counts its element's sites in the structure's order.", "Spin–orbit coupling is left out, which can move the gradients at and beside W. In our tests it moved some heavy elements' by next to nothing, and Bi's in Bi₂Se₃ by over half.", "The gradients are those of the magnetic state, whose order, uneven filling of the orbitals or slight distortion can give a site a gradient or an asymmetry that the structure's symmetry forbids. Where it makes a site's atoms differ, the largest is given. An NQR line leaves out the hyperfine field of that order, which would split it.", "The remaining notes are on the crystal's structure and ground state.", "r²SCAN puts the magnetic metals Cr, Fe and Co too low in energy beside many of their compounds, so one that has been made can seem unstable, most of all where that element is among its competing phases.", "r²SCAN can give a metal moments that are too large, or that the real one lacks, and can choose the wrong order."], "caution": "Some of these results are doubtful; see the notes after them.", "values": {"sites": {"W": {"Vzz_1e21_V_per_m2": null}, "Mo1": {"Vzz_1e21_V_per_m2": -1.93, "asymmetry": 0.0, "isotope": "95Mo", "quadrupole_coupling_size_MHz": 1.03, "highest_NQR_line_MHz": 0.309}, "Mo2": {"Vzz_1e21_V_per_m2": 1.83, "asymmetry": 0.0, "isotope": "95Mo", "quadrupole_coupling_size_MHz": 0.975, "highest_NQR_line_MHz": 0.292}, "Mo3": {"Vzz_1e21_V_per_m2": -1.1, "asymmetry": 0.89, "isotope": "95Mo", "quadrupole_coupling_size_MHz": 0.586, "highest_NQR_line_MHz": 0.158}, "Cr": {"Vzz_1e21_V_per_m2": 0.16, "asymmetry": 0.0, "Vzz_axis": "along c", "isotope": "53Cr", "quadrupole_coupling_size_MHz": 0.589, "highest_NQR_line_MHz": 0.294}}}, "structure": {"cell": {"a": 4.421, "c": 6.245}, "sites": [["W", "1a", 0, 0, 0], ["Mo", "1b", 0, 0, 0.5], ["Mo", "1c", 0.5, 0.5, 0], ["Mo", "4i", 0, 0.5, 0.2528], ["Cr", "1d", 0.5, 0.5, 0.5]], "relaxed_in": "r²SCAN", "starting_structure": "a calculated one from the Open Quantum Materials Database"}, "ground_state": {"method": "r²SCAN", "program": "dft", "energy_above_hull_meV_per_atom": 70, "magnetic_order": "ferromagnetic"}, "notes_on_the_results": {"notes": ["In 10²¹ V/m², Vzz comes out as −0.64 (asymmetry 0.00) at W. That isn't given as a value, since it changes much with the k-points.", "By Löwdin's projections, Cr's d orbitals hold 5.08 electrons, and dxy + dx²−y² − (dxz + dyz)/2 − dz² is +0.01, with z along the axis of Vzz. These counts move charge from anions to cations, so they compare only between sites with like neighbours, and to about 0.03 electron. A positive imbalance makes Vzz more positive, but uneven p orbitals, which aren't counted, often outweigh it.", "At Mo1, Mo2 and Mo3, a coarser mesh of k-points may change the gradient by up to a quarter, or by 0.04 × 10²¹ V/m² where it is small.", "Where the asymmetry is near 1, Vzz's sign and axis say little."]}, "run_times": {"this_property": ["r²SCAN single point with electric field gradients, 2 runs (8 atoms, spin-polarised): 38 s (1,400 k-points) and 71 s (3,042 k-points) on 16 vCPUs (AMD EPYC).", "r²SCAN single point (8 atoms, 720 k-points, spin-polarised): 91 s on 4 vCPUs (AMD EPYC).", "Together these used 35 vCPU-minutes."]}}